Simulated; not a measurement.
{"formula": "Ti2TcRu", "space_group": "Fm-3m", "property": "relaxed structure and formation energy", "method": {"name": "r²SCAN", "program": "dft", "known_error": "On alloys and other crystals with few anions or none in our tests, it missed measured formation enthalpies by 0.05 eV per atom and volumes by 1.5% on average. Its competing phases and elements may have used any of our builds. Put on one zero, their energies agreed within 0.13 meV per atom in nine of ten, but about one magnetic run in fifty ended in another state."}, "notes": ["A learned potential took the relaxation's first steps, and DFT finished it. No distortion of lower symmetry was looked for, except any that an order of spins or orbitals brings, so the crystal may be unstable against one.", "The hull is built from a list of measured and predicted phases of these elements, in the same method. Most of those were relaxed by a learned potential and then loosely by DFT, which in a few left the potential's cell as it was.", "In our tests the cohesive energies of 22 transition metals missed by 0.4 eV per atom on average, and a compound carries its elements' errors in proportion.", "The density takes Tc's mass number as 98.", "The states at the Fermi level are averaged over about 0.1 eV.", "The formation energy is relative to ω-Ti (lower in r²SCAN than its usual form), hcp Tc and hcp Ru.", "The relaxed crystal is itself among the listed phases, one from the Materials Project.", "Technetium has no stable isotope, so this crystal is radioactive."], "caution": "Some of these results are doubtful; see the notes after them.", "values": {"formation_energy_eV_per_atom": -0.701, "energy_above_hull_meV_per_atom": 0, "cohesive_energy_eV_per_atom": 6.18, "band_gap_eV": 0.0, "states_at_fermi_level_per_eV_per_atom": 0.66, "unenhanced_sommerfeld_coefficient_mJ_per_K2_per_mol_of_atoms": 1.57, "density_g_per_cm3": 8.4, "volume_Å3_per_atom": 14.56, "magnetic_order": "none", "dimensions_of_bonding": 3, "is_polar": false, "nearest_neighbours_Å": {"Ti–Ru": 2.66, "Ti–Tc": 2.66}, "neighbours": {"Ti": "4 Ru at 2.66 Å, 4 Tc at 2.66 Å and 6 Ti at 3.08 Å", "Tc": "8 Ti at 2.66 Å and 6 Ru at 3.08 Å", "Ru": "8 Ti at 2.66 Å and 6 Tc at 3.08 Å"}, "lowest_mixture_of_other_formulas": [{"formula": "Ti3TcRu2", "space_group": "P4/mmm", "share_of_atoms": 0.75, "formation_energy_eV_per_atom": -0.756, "structure_is_from": "OQMD"}, {"formula": "TiTc", "space_group": "Pm-3m", "share_of_atoms": 0.25, "formation_energy_eV_per_atom": -0.531, "structure_is_from": "the Materials Project"}], "energy_above_that_mixture_meV_per_atom": -2}, "structure": {"cell": {"a": 6.153}, "sites": [["Ti", "8c", 0.25, 0.25, 0.25], ["Tc", "4a", 0, 0, 0], ["Ru", "4b", 0.5, 0.5, 0.5]], "relaxed_in": "r²SCAN", "before_relaxation": {"source": "a calculated one from the Materials Project", "space_group": "Fm-3m", "cell": {"a": 6.159}, "sites": [["Ti", "8c", 0.25, 0.25, 0.25], ["Tc", "4a", 0, 0, 0], ["Ru", "4b", 0.5, 0.5, 0.5]]}}, "notes_on_the_results": {"notes": ["Another structure of this formula, one from OQMD in space group P4/mmm, lies 1 meV per atom below the crystal, which counts as a tie, and has nearly the same volume.", "No lower state came from starting with parallel or opposed spins."]}, "run_times": {"relaxation_and_ground_state": ["r²SCAN single point, 7 runs: from 3 s (4 atoms, 6×6×6 k-mesh, spin-polarised) to 8 s (8 atoms, 256 k-points, spin-polarised, light settings) on 4 vCPUs, summing to 37 s.", "r²SCAN relaxation, 2 runs (4 atoms): 6 s (9×9×9 k-mesh, 5 steps) and 9 s (15×15×15 k-mesh, 4 steps) on 4 vCPUs.", "r²SCAN single point with band energies (4 atoms, 9×9×9 k-mesh, bands at 132 k-points): 5 s on 4 vCPUs (AMD EPYC 9R45).", "Together these used 3.8 vCPU-minutes."]}}